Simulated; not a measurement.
{"defect": "N in place of O", "place": "5.0 Å from the electrode's outer plane at interface 1, in the amorphous HfO₂", "stack": "amorphous HfO₂ and amorphous SiO₂ between TiN(001) electrodes with 1.7 more O per nm²", "series": ["N in place of O, in a stack of amorphous HfO₂ and amorphous SiO₂ between TiN(001) electrodes with 1.7 more O per nm², by its depth"], "model": "The clean cell has 311 atoms and an area of 116 Å², with sides of 10.8 and 10.8 Å. It repeats the electrode and the oxide with no vacuum, so it's a shorted capacitor with two interfaces, whose outer planes of metal are 23.0 Å apart. The amorphous HfO₂ lies at interface 1 and reaches 12.2 Å from it, and the amorphous SiO₂ at interface 2. The electrode is 5 atomic planes of rock-salt TiN(001). It has r²SCAN's lattice. The oxide has 2 O atoms beyond its formula for each interface. So thin a glass lies partly in layers along the electrodes. The clean stack has fields of its own, which a charged defect feels: its bands fall towards the boundary between the oxides from both sides, by about 1.2 eV through the SiO₂. The learned potential PET-MAD melted the oxide and cooled it over 19 ps to its bulk's density, with springs that kept the electrode whole, the silica fully bonded and the layers from mixing. r²SCAN took the lowest of 3 such stacks, tried 56 local disturbances on it (none of the last round lowered it by over 0.06 eV), and relaxed its atoms and period. It is one model, and a real interface has many structures. A barrier comes from a straight line through the oxide's inner potentials, extended towards the metal, though in a glass they can bend. ", "method": "Plane-wave PAW DFT, with waves that fade out about a cutoff of 510 eV and end at 561, a shifted 2×2×1 k-mesh and 0.2 eV of Gaussian smearing, extrapolated to none. The meta-GGA r²SCAN and the screened hybrid HSE06 each relaxed all the atoms, and the meta-GGA LAK is a single point on r²SCAN's structures. Each functional's last run had a search for lower electronic states, and a free spin unless a note says otherwise. A hybrid gives the oxide the widest gap of these, and is the least suited to the metal. The learned potential PET-MAD relaxed 14 starts at this site. r²SCAN relaxed 3 of the resulting forms, and then the lowest with its ions moved as for a higher and a lower charge. HSE06 began from r²SCAN's lowest, from any near rival of another charge, and with those moves if a level lay near the Fermi level. Before r²SCAN's lowest form was chosen, another learned potential relaxed 64 distortions of the best so far, and r²SCAN relaxed 1 of the new forms that it gave. The lattice is the clean stack's. Every formation energy includes r²SCAN's step to a 4×4×1 mesh, which is +0.00 eV. The oxide's band edges are its bulk's in the same functional, lined up by the potential at its inner atoms. A glass's lie in the tails of its bands. The cell is neutral, so any charge on the defect comes from the electrodes, whose Fermi level sets it. Every value is for this cell's 8.6 × 10¹³ defects per cm², with no correction to a lone defect. Inside the oxide that density favours smaller charges, lowers a positive defect's levels and raises a negative one's. No value has vibrations or temperature.", "known_errors": "Against 10 measured barriers for electrons, in stacks with stoichiometric interfaces, HSE06 was 1.34 eV off on average (42% of their size), mostly too low. That failed our check, as it did no better between like cases than predicting no change. Against 8 measured barriers for electrons, in stacks with oxidised interfaces, HSE06 was 0.80 eV off on average (25% of their size), mostly too low. That failed our check, as it did no better between like cases than predicting no change. A defect's shift of the barrier had the measured sign in 9 of 9 cases in HSE06, as a median over sites, though 7 of those medians were under 0.1 eV. No formation energy or size of a shift was checked. Where this model's barriers differ from a real gate's, a defect inside the oxide can take another charge there, and its energy differs by about its charge times that. In r²SCAN, doubling the cell's area (at one k-point) lowered the formation energies of charged defects inside the oxide by 0.07 to 0.21 eV in HfO₂ (four cases, averaging 3.5% of their mean size) and by 0.4 to 0.5 eV in SiO₂ (three, 23%). It moved two in amorphous Al₂O₃ by −0.1 and +0.7 eV, the second of which had rebuilt the small cell's glass, and two at an interface by up to 0.06 eV. A harder search, from other random starts, agreed within 0.02 eV in 22 of 23 sampled cases, and lowered one O vacancy in a glass by 1.4 eV (23%). Both used only PET-MAD. Further starts from another learned potential lowered 5 of 50 cases by over 0.1 eV, by a median of 0.4 eV (19%) and up to 4.8, and the method says whether this case had those. No search annealed, so a lower form can still be missed, above all in a glass.", "conventions": "A formation energy exchanges atoms with N₂ molecules and O₂ molecules. Edges and peaks count from the Fermi level, and the near atoms' places from the defect, with z rising through the oxide from interface 1 to 2. The barrier runs from the Fermi level to the oxide's conduction edge, and HSE06's is for its own relaxed stack. The bands' shift fades towards a far electrode because the two are shorted. A peak is one in the density of Kohn–Sham states on the oxide's atoms near the defect, between −5 and +2.8 eV, and isn't a charge transition level. An orbital of both spins that lay wholly on those atoms would count as two states. The defect's charge state counts from the clean site, and is inferred from the count of electrons, the spin and the electrode's gain of Bader electrons, where those agree. Other charge states are given if they were found within 0.7 eV in r²SCAN, or 0.35 in HSE06. The electrode's gain is a tenth to four fifths of the charge, since the oxide's polarisation offsets part of it, and its outer layer can take part.", "the_site_in_the_clean_stack_in_r²SCAN": [{"atom": "O141", "bonds_angstrom": ["Hf 2.20", "Hf 2.23", "Hf 2.30", "Hf 2.51"]}], "formation_energy_eV": {"HSE06": 2.32, "LAK": 2.35, "r²SCAN": 2.4}, "inferred_charge_state": {"HSE06": "−1", "LAK": "−1", "r²SCAN": "−1"}, "agreement_of_the_functionals": {"formation_energy": "the same sign in all, with a spread of 0.08 eV, or 3% of its mean size"}, "relaxed_structure": {"HSE06": {"bonds_angstrom": {"N312": {"Hf133": 2.18, "Hf156": 2.19, "Hf204": 2.23, "Hf227": 2.24}}, "largest_move_of_a_host_atom_angstrom": {"within 5 Å": 0.3, "beyond": 0.11}, "near_atoms_angstrom": {"N312": [0.0, 0.0, 0.0], "Hf133": [-1.32, 1.36, 1.07], "Hf156": [-0.34, 0.75, -2.03], "Hf204": [2.02, 0.76, 0.55], "Hf227": [0.43, -2.04, 0.81], "O160": [-1.68, 1.9, -0.86], "O192": [0.56, 2.32, 1.54], "O203": [2.55, -1.03, -0.75], "O223": [1.32, 2.4, -0.87], "O178": [2.17, -1.09, 1.6], "O134": [-2.49, -0.28, 1.59], "O233": [-0.08, -2.89, -1.0], "O193": [-0.07, -1.26, 2.79], "O213": [0.31, -1.3, -2.91], "O217": [-2.06, -0.16, -2.81], "O206": [1.76, 0.85, -2.92], "O166": [-2.77, -2.11, -0.79]}}, "r²SCAN": {"bonds_angstrom": {"N312": {"Hf133": 2.17, "Hf156": 2.19, "Hf204": 2.23, "Hf227": 2.25}}, "largest_move_of_a_host_atom_angstrom": {"within 5 Å": 0.29, "beyond": 0.1}}}, "other_minima_without_the_electronic_search": {"HSE06": [{"eV_higher": 0.56, "bonded_to": "four Hf"}], "r²SCAN": [{"eV_higher": 0.47, "bonded_to": "four Hf"}]}, "electrons": {"HSE06": {"oxide_edges_nearest_the_defect_in_the_clean_stack_eV": {"valence": -4.25}, "those_edges_as_the_layer_of_defects_shifts_them_eV": {"valence": -3.98, "conduction": 1.58}, "peaks_that_it_adds_in_that_gap": "none found", "bader_electrons_gained_by_the_electrode": -0.44, "bader_charges": {"N312": -1.81, "Hf133": 2.72, "Hf156": 2.67, "Hf204": 2.71, "Hf227": 2.75}, "their_changes_from_the_clean_stack": {"Hf133": -0.06, "Hf156": -0.05, "Hf204": -0.03, "Hf227": -0.03}, "spin_on_the_near_atoms_muB": 0.0, "shift_of_the_oxide's_bands_eV_by_distance_from_that_interface": {"5 Å": 0.28, "9 Å": 0.32, "12 Å": 0.32, "15 Å": 0.23, "19 Å": 0.08}}, "LAK": {"oxide_edges_nearest_the_defect_in_the_clean_stack_eV": {"valence": -3.59}, "those_edges_as_the_layer_of_defects_shifts_them_eV": {"valence": -3.29, "conduction": 1.3}, "peaks_that_it_adds_in_that_gap": "none found", "bader_electrons_gained_by_the_electrode": -0.45, "bader_charges": {"N312": -1.82, "Hf133": 2.72, "Hf156": 2.67, "Hf204": 2.72, "Hf227": 2.75}, "their_changes_from_the_clean_stack": {"Hf133": -0.06, "Hf156": -0.05, "Hf204": -0.02, "Hf227": -0.03}, "spin_on_the_near_atoms_muB": 0.0, "shift_of_the_oxide's_bands_eV_by_distance_from_that_interface": {"5 Å": 0.31, "9 Å": 0.34, "12 Å": 0.33, "15 Å": 0.24, "19 Å": 0.08}}, "r²SCAN": {"oxide_edges_nearest_the_defect_in_the_clean_stack_eV": {"valence": -3.45, "conduction": 1.0}, "those_edges_as_the_layer_of_defects_shifts_them_eV": {"valence": -3.16, "conduction": 1.29}, "peaks_that_it_adds_in_that_gap": "none found", "bader_electrons_gained_by_the_electrode": -0.43, "bader_charges": {"N312": -1.77, "Hf133": 2.67, "Hf156": 2.62, "Hf204": 2.67, "Hf227": 2.7}, "their_changes_from_the_clean_stack": {"Hf133": -0.06, "Hf156": -0.05, "Hf204": -0.03, "Hf227": -0.03}, "spin_on_the_near_atoms_muB": 0.0, "shift_of_the_oxide's_bands_eV_by_distance_from_that_interface": {"5 Å": 0.29, "9 Å": 0.33, "12 Å": 0.32, "15 Å": 0.23, "19 Å": 0.08}}}, "run_times": ["search of the defect's forms with the learned potential PET-MAD (311 atoms): 244 s on 16 vCPUs (AMD EPYC).", "relaxation with r²SCAN (311 atoms): 142 s on 16 vCPUs (AMD EPYC).", "single point with r²SCAN, 5 runs (311 atoms): 472 to 2,768 s each on 32 vCPUs (AMD EPYC, AMD EPYC 9755).", "relaxation with r²SCAN, 6 runs (311 atoms): 753 to 1,690 s each on 32 vCPUs (AMD EPYC 9755, Intel Xeon).", "relaxations with a learned potential, and not DFT (311 atoms): 17 s on one shared H100.", "single point with HSE06, 2 runs (311 atoms): 305 to 339 s each on one H100.", "relaxation with HSE06, 2 runs (311 atoms): 56 to 86 s each on one H100.", "single point with HSE06 (311 atoms): 262 s on one H200.", "run in the DFT code that needed a larger machine (311 atoms): 2,799 s on 60 vCPUs (AMD EPYC).", "relaxation with HSE06 (311 atoms): 2,397 s on 60 vCPUs (AMD EPYC).", "single point with LAK, 3 runs (311 atoms): 738 to 1,858 s each on 32 vCPUs (AMD EPYC, AMD EPYC 9755)."]}